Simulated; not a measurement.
{"formula": "La5BiSb4", "space_group": "Immm", "property": "band gap", "method": {"name": "HSE06, without phonons or spin–orbit coupling, but for the values that name the coupling", "program": "dft", "known_error": "In our tests HSE06 closed several narrow gaps, of up to 0.3 eV, and an optical one of 0.75 eV. A zero can also be false where the real crystal has a lower symmetry."}, "values": {"band_gap_eV": 0.0, "band_gap_with_spin_orbit_eV": 0.0}, "structure": {"cell": {"a": 4.631, "b": 6.549, "c": 23.159}, "sites": [["La", "2a", 0, 0, 0], ["La", "4i", 0, 0, 0.1997], ["La", "4i", 0, 0, 0.3982], ["Bi", "2d", 0.5, 0, 0.5], ["Sb", "4j", 0.5, 0, 0.1], ["Sb", "4j", 0.5, 0, 0.2993]], "relaxed_in": "r²SCAN+rVV10", "starting_structure": "a calculated one from the Alexandria database"}, "ground_state": {"method": "r²SCAN+rVV10", "program": "dft", "energy_above_hull_meV_per_atom": 1, "band_gap_eV": 0.0, "band_gap_with_spin_orbit_eV": 0.0, "magnetic_order": "none"}, "notes_on_the_results": {"notes": ["The valence and conduction bands overlap, by at least 0.37 eV.", "When HSE06 is made self-consistent with spin–orbit coupling, any gap is still under 0.05 eV.", "The remaining notes are on the crystal's structure and ground state.", "Spin–orbit coupling takes the ground state's density of states at the Fermi level from 0.08 to 0.11 per eV per atom."]}, "run_times": {"this_property": ["HSE06 single point with band energies (10 atoms, 48 k-points, bands at 3 k-points): 23 s on 16 vCPUs (AMD EPYC).", "HSE06+SOC single point (10 atoms, 48 k-points): 3.2 min on 16 vCPUs (AMD EPYC).", "Together these used 57 vCPU-minutes."]}}